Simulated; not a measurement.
{"title": "A matched pair for the selective deposition of Mo: Mo(NtBu)₂(NMe₂)₂, with Hacac as the inhibitor, on Mo(110) and on Si₃N₄", "precursor": "Mo(NtBu)₂(NMe₂)₂ [bis(tert-butylimido)bis(dimethylamido)molybdenum]", "inhibitor": "Hacac [acetylacetone (enol)]", "co-reactant": "H₂ [hydrogen]", "series": ["Selective deposition: each precursor, after Hacac [acetylacetone (enol)], on two surfaces. The first is bare Mo(110), and the second is amorphous Si₃N₄ with 4.3 NH₂ and 4.3 NH per nm²", "Selective deposition: Mo(NtBu)₂(NMe₂)₂ [bis(tert-butylimido)bis(dimethylamido)molybdenum], after each inhibitor, on two surfaces. The first is bare Mo(110), and the second is amorphous Si₃N₄ with 4.3 NH₂ and 4.3 NH per nm²"], "method": "Plane-wave PAW DFT, on periodic slabs. Learned potentials quenched any glass and proposed the poses and paths, and r²SCAN+rVV10 refined the lowest, so it gives the structures, bond lengths and charges. The other functionals' energies are single points on those structures, with hybrids only where the slab has a gap. A lower pose or path may exist, and only a few sorts of first reaction were searched. On a layer those were up to three sorts at what is left of the surface, and one attack on the inhibitor.", "known_errors": "Such calculations failed our test of whether they predict a measured selectivity. A kinetic rule, which we fixed beforehand, turned their energies into a call of growth on one surface, on the other, or with no selectivity. It was right for 22 of 50 published cases (44%), where always saying “no selectivity” is right for 25. Of the 25 selective cases it got 6 and had 3 backwards, and it called 9 of the other 25 selective. Where all the functionals agreed it was right for 19 of 38. On 24 further cases it got 11, as does that same guess. This tests the slabs, the energies and that rule together, and says nothing of any one energy's accuracy. The simpler comparisons of rates that are given here weren't tested themselves, and neither they nor the methods' agreement should be read as a forecast of whether or where a film grows. Each surface is one small, ideal patch, which is taken to stay as it is. A rate is that of the most reactive site that was found, however scarce, so a face with few such sites can seem as reactive as one with many. Steps, grain boundaries, dirt, later reactions, the precursor's decomposition in the gas and the growth of nuclei are left out, so a ratio of first steps' rates isn't a film's selectivity. This method's transition states missed our check against measurements: r²SCAN+rVV10 put 18 of 19, mostly of small molecules on silicon and metals, lower against the gas than experiments do, and was off by 0.38 eV on average (76% of their mean size, or 3.7 decades in a rate at 250 °C), and rev-vdW-DF2 by 0.30 eV (59%). A second check judged r²SCAN+rVV10's mean errors by pass marks that we fixed beforehand. Its measurements are mostly of small molecules, and its desorptions mostly of weakly bound ones, near 200 K. The 55 free-energy barriers to desorption from metals were 22% off, mostly too high, which passes, but is no better than guessing one value for all (rev-vdW-DF2 was 30% off, mostly too low, and misses). Without Au and Ag r²SCAN+rVV10's error is 32%, which would miss. The 31 on bare oxides and graphite were 18% off, which passes (rev-vdW-DF2 was 29% off, and misses). The 20 prefactors of desorption were 1.5 decades off, mostly too high, which only just passes, but is no better than guessing one value for all. The 16 free-energy barriers to a first reaction on metals were 26% off, mostly too low, which misses (rev-vdW-DF2 was 26% off, mostly too low, and misses). The 14 free-energy barriers to a layer's decomposition on metals were 51% off, mostly too high, which misses, and is no better than guessing one value for all (rev-vdW-DF2 was 50% off, and misses). The worst was four times too high, in a perfect layer that left its fragments no free site, and 3 more layers gave no value. The 10 chances that a precursor reacts at a collision were 4.2 decades off, too high in 8, which misses, and is no better than guessing one value for all (rev-vdW-DF2 was 4.0 decades off, too high in 8, and misses). About half of those references are our estimates from the dose that saturates a face, whereas the calculation is for its best site. The 12 chances that H₂ or CH₄ reacts at a collision with a metal were 1.6 decades off, too high in 12, which passes (rev-vdW-DF2 was 1.0 decades off, too high in 10, and passes). The 43 full layers' densities were 27% off, which misses. On metals the outcome was right for 42 of 43 molecules that react on heating, and 18 of 27 that leave whole, which misses. Another 5 of its slowest cases hadn't ended. No rate was checked for a precursor of Mo, Ru or Hf, on a native oxide, or for any precursor on a layer. The Si₃N₄ slab isn't in its lowest form. The values here count from the slab as it was prepared, unless they say otherwise.", "definitions": "Energies are electronic ones, in eV, with no zero-point term. A binding energy, a top and a reaction energy count from the surface and the molecule apart, and are negative where they lie lower. A reaction's top is its highest saddle, or what stands in for one, and its products may lie higher still. Its barrier is that top above the whole molecule's bound state, as it's given. No barrier was searched between that state and the gas or a path's start, so the desorption barrier is taken as the binding's size. A reaction's values are those of the site where its path was followed, and its product may lie lower at another. A table of the fastest reaction's rates takes each method's own fastest at each temperature. But on a layer each reaction's way in from the gas was followed too, and gives the top where it's the harder step. A layer's loss counts from the intact layer, with any co-reactant apart. It's that of one of the better-held molecules, so a weaker one may go sooner, and the last ones later. A method that has no value for it is given r²SCAN+rVV10's in the fates. Those and the uptakes are a freshly dosed layer's, before any co-reactant. A star marks what is bound to the surface, and ·H a molecule or ligand that has taken up a hydrogen.", "rates": {"about": "Rates are by transition-state theory, from each named method's energies on r²SCAN+rVV10's structures, with a value for each temperature. The spread is the range of the methods' logarithms. rev-vdW-DF2 and optB88-vdW are close kin, so their agreement shows little. Gases are ideal, with their translation, rigid rotation, symmetry number and spin. Calculated vibrations are r²SCAN+rVV10's harmonic ones, of the whole molecule and of the surface's light atoms that it engages. A small imaginary one counts as real, and any under 50 cm⁻¹ is raised to that. Estimated vibrations come from a rule of ours, which turns a gas's rigid motions into soft vibrations and is fitted to calculated ones, so their prefactors are only typical ones. On 919 calculated states, most of them outside that fit, it misses the free energy's thermal part by 12% on average (about 13-fold in a rate at 280 °C), and by far more with bulky ligands, so it's shifted to match a like calculated state where there is one. For a bulky precursor that is bonded or reacting on an insulator's layer, that shift instead comes from fits of ours to how tightly its structure is held, made on about 4,000 calculated states. With each face left out in turn, they miss those states' thermal part by 5% on average (about threefold in a rate at 250 °C). They're less sure in the most crowded states, and at a top that is no saddle. On a conductor's layer the same fits are used, and are less sure, since they were made on insulators. They're corrected there by half of their mean miss on the clean face, for that precursor or else for others. Every site is taken to cover 0.2 nm², to match the calculated one, to ignore its neighbours and to trap each molecule that strikes it while it's empty. Desorption follows from that by detailed balance. “At once” marks a constant over kT/h, about 10¹³ s⁻¹, where this theory fails and no spread is given. A reaction's rate is how fast an unreacted site is converted for good, if that were its only reaction. A product can fall back until its by-product leaves, or until a further step uses it up, which is assumed to take a second. Only the time that a site spends unreacted is counted, so a rate can exceed that step's. A layer's group that leaves as a molecule counts as lost only once it's in the gas. An H atom that splits off an arriving molecule on a metal is assumed not to return. The rate includes the wait for a molecule, so it can't exceed the collisions, and methods that all reach that limit may still differ on the barrier. Tunnelling, other conformers and a weakly bound molecule's free gliding are left out, so the spread isn't the whole error. These are single steps on an ideal face, and not rates of growth.", "celsius": [150, 250, 350], "pressures_Pa": {"precursor": 10, "inhibitor": 100, "co-reactant": 100}}, "surfaces": {"Mo(110)": {"is": "bare Mo(110)", "work_function_eV": {"r²SCAN+rVV10": 4.75}}, "Si₃N₄": {"is": "amorphous Si₃N₄ with 4.3 NH₂ and 4.3 NH per nm²", "note": "This is one patch of 1.2 nm² of one glass, whose sites differ from each other and from other patches'. Its top has tetrahedra that share an edge, which may be unusually reactive.", "slab's_band_edges_from_the_vacuum_eV": {"r²SCAN+rVV10": {"highest_filled": -4.53, "lowest_empty": -0.76}, "HSE06-D3(BJ)": {"highest_filled": -5.15, "lowest_empty": -0.75}}}}, "precursor_on_the_clean_surfaces": {"Mo(110)": {"cell": "1.54 nm², 88 atoms before the gas, 3×3 k-points and 510 eV", "whole_molecule": {"held_by": "4 bonds between its N and the face's Mo and 4 bonds between its Mo and the face's Mo", "shortest_distances_Å": {"its N to the face's Mo": 1.97, "its Mo to the face's Mo": 2.65}, "its_most_stretched_bond": "Mo–N, by 18%", "bader_charge_of_the_bound_molecule_e": -1.7, "binding_energy_eV": {"r²SCAN+rVV10": -5.3, "rev-vdW-DF2": -4.66, "optB88-vdW": -4.65, "spread": "0.65 eV (12%)"}, "vibrations": "calculated", "desorption": {"log10_prefactor_per_second_at_250_C": 24.0, "log10_rate_constant_per_second": {"r²SCAN+rVV10": [-39.7, -27.5, -19.2], "rev-vdW-DF2": [-32.1, -21.3, -14.1], "optB88-vdW": [-31.9, -21.2, -14.0], "spread": [7.8, 6.3, 5.2]}}}, "fastest_reaction_by_r²SCAN+rVV10_at_250_C": {"equation": "Mo(NtBu)₂(NMe₂)₂ → Mo(NtBu)(NMe₂)₂* + NtBu*", "sort": "scission of its Mo–NtBu bond", "lengths_at_its_top_Å": {"Mo–N, parting": 3.67}, "bader_charge_of_the_gas's_atoms_at_its_end_e": -1.91, "reaction_energy_eV": {"r²SCAN+rVV10": -6.19, "rev-vdW-DF2": -5.48, "optB88-vdW": -5.5, "spread": "0.71 eV (11%)"}, "vibrations": "calculated", "log10_prefactor_per_second_at_250_C": 13.8}, "other_reactions": [{"equation": "Mo(NtBu)₂(NMe₂)₂ → Mo(NtBu)₂(NMe₂)* + NMe₂*", "doubts": ["Some of these results are doubtful; see the notes after them."], "r²SCAN+rVV10": {"reaction_energy_eV": -5.79}, "notes_on_the_results": {"doubts": ["Its reaction energy is that of a lower form of the product, to which no way was calculated."]}}, {"equation": "Mo(NtBu)₂(NMe₂)₂ → C₁₂H₂₉MoN₄* + H*, by C–H scission", "doubts": ["Some of these results are doubtful; see the notes after them."], "r²SCAN+rVV10": {"reaction_energy_eV": -6.25}, "notes_on_the_results": {"doubts": ["Another proposed path, which might be lower, came to nothing in DFT.", "Its reaction energy is that of a lower form of the product, to which no way was calculated."]}}]}, "Si₃N₄": {"cell": "2.33 nm², 210 atoms before the gas, 1×1 k-points and 510 eV", "whole_molecule": {"held_by": "no bond or hydrogen bond, going by distances", "shortest_distances_Å": {"its Mo to the face's H": 3.03}, "bader_charge_of_the_bound_molecule_e": -0.01, "binding_energy_eV": {"r²SCAN+rVV10": -1.11, "rev-vdW-DF2": -0.93, "optB88-vdW": -1.3, "HSE06-D3(BJ)": -1.22, "ωB97M-V": -1.21, "spread": "0.37 eV (33%)"}, "vibrations": "calculated", "desorption": {"log10_prefactor_per_second_at_250_C": 19.0, "log10_rate_constant_per_second": {"r²SCAN+rVV10": [7.0, 9.3, 10.9], "rev-vdW-DF2": [9.2, 11.1, 12.3], "optB88-vdW": [4.8, 7.5, 9.3], "HSE06-D3(BJ)": [5.7, 8.3, 10.0], "ωB97M-V": [5.8, 8.4, 10.0], "spread": [4.4, 3.6, 3.0]}}}, "fastest_reaction_by_r²SCAN+rVV10_at_250_C": {"equation": "N–H* + Mo(NtBu)₂(NMe₂)₂ → N–Mo(NtBu)₂(NMe₂)* + HNMe₂", "sort": "exchange of its NMe₂ with the face's N–H", "lengths_at_its_top_Å": {"N–H, parting": 1.27, "H–N, forming": 1.35, "Mo–N, forming": 2.37}, "reaction_energy_with_the_by_product_in_the_gas_eV": {"r²SCAN+rVV10": -0.75, "rev-vdW-DF2": -0.62, "optB88-vdW": -0.9, "HSE06-D3(BJ)": -1.0, "ωB97M-V": -0.89, "spread": "0.38 eV (51%)"}, "desorption_barrier_of_the_by_product_eV": "The products lie under 0.1 eV higher apart than where the path ended, which may be a strained state.", "vibrations": "calculated", "log10_prefactor_per_second_at_250_C": 10.0}, "other_reactions": [{"equation": "Mo(NtBu)₂(NMe₂)₂ → MoC₁₂H₃₀N₄*, with new covalent bonds, with further changes of bonds", "doubts": ["Some of these results are doubtful; see the notes after them."], "r²SCAN+rVV10": {"reaction_energy_eV": -1.83}, "notes_on_the_results": {"doubts": ["Bonds other than its own changed too, and the energies include that.", "Its reaction energy is that of a lower form of the product, to which no way was calculated."]}}, {"equation": "N–H* + Mo(NtBu)₂(NMe₂)₂ → N–Mo(NtBu)(NHtBu)(NMe₂)₂*", "r²SCAN+rVV10": {"reaction_energy_eV": -0.72}, "notes_on_the_results": {"doubts": ["At 250 °C its product mostly falls back.", "A path with a saddle 0.32 eV lower was passed over, for its poorer product or its other stages."]}}]}}, "inhibitor_on_the_clean_surfaces": {"Mo(110)": {"cell": "1.12 nm², 64 atoms before the gas, 3×3 k-points and 540 eV", "whole_molecule": {"held_by": "2 bonds between its O and the face's Mo and 6 bonds between its C and the face's Mo", "shortest_distances_Å": {"its O to the face's Mo": 2.04, "its C to the face's Mo": 2.22}, "its_most_stretched_bond": "C–O, by 10%", "bader_charge_of_the_bound_molecule_e": -1.25, "binding_energy_eV": {"r²SCAN+rVV10": -2.92, "rev-vdW-DF2": -2.55, "optB88-vdW": -2.43, "spread": "0.49 eV (17%)"}, "vibrations": "calculated", "desorption": {"log10_prefactor_per_second_at_250_C": 20.3, "log10_rate_constant_per_second": {"r²SCAN+rVV10": [-14.8, -8.1, -3.6], "rev-vdW-DF2": [-10.4, -4.5, -0.5], "optB88-vdW": [-9.0, -3.3, 0.4], "spread": [5.8, 4.8, 4.0]}}}, "fastest_reaction_by_r²SCAN+rVV10_at_250_C": {"equation": "Hacac → C₅H₇O₂* + H*, by C–H scission", "doubts": ["Some of these results are doubtful; see the notes after them."], "sort": "scission of one of its C–H bonds", "lengths_at_its_top_Å": {"C–H, parting": 1.49}, "bader_charge_of_the_gas's_atoms_at_its_end_e": -1.76, "vibrations": "calculated", "log10_prefactor_per_second_at_250_C": 13.2, "notes_on_the_results": {"doubts": ["Its reaction energy is that of a lower form of the product, to which no way was calculated."]}}, "other_reactions": [{"equation": "Hacac → acac* + H*, by O–H scission"}]}, "Si₃N₄": {"cell": "1.16 nm², 105 atoms before the gas, 1×1 k-points and 540 eV", "whole_molecule": {"held_by": "2 hydrogen bonds between its O and the face's H", "shortest_distances_Å": {"its O to the face's H": 2.11}, "bader_charge_of_the_bound_molecule_e": 0.0, "binding_energy_eV": {"r²SCAN+rVV10": -0.72, "rev-vdW-DF2": -0.67, "optB88-vdW": -0.85, "HSE06-D3(BJ)": -0.76, "ωB97M-V": -0.76, "spread": "0.18 eV (25%)"}, "vibrations": "calculated", "desorption": {"log10_prefactor_per_second_at_250_C": 17.4, "log10_rate_constant_per_second": {"r²SCAN+rVV10": [10.2, 11.6, 12.5], "rev-vdW-DF2": [10.8, 12.0, 12.9], "optB88-vdW": [8.6, 10.3, 11.4], "HSE06-D3(BJ)": [9.7, 11.2, 12.2], "ωB97M-V": [9.6, 11.1, 12.1], "spread": [2.2, 1.7, 1.5]}}}, "fastest_reaction_by_r²SCAN+rVV10_at_250_C": {"equation": "NH₂* + Hacac → acac* + NH₃ (one of its paths)", "doubts": ["Its top is the highest structure on the lowest way through all that DFT's search calculated, and may be no true saddle.", "Some of these results are doubtful; see the notes after them."], "sort": "condensation of its O–H with the face's N–H group", "lengths_at_its_top_Å": {"O–H, parting": 1.83, "H–N, forming": 1.02, "Si–O, forming": 1.73}, "reaction_energy_with_the_by_product_in_the_gas_eV": {"r²SCAN+rVV10": -0.43, "rev-vdW-DF2": -0.37, "optB88-vdW": -0.56, "HSE06-D3(BJ)": -0.5, "ωB97M-V": -0.58, "spread": "0.21 eV (49%)"}, "vibrations": "calculated", "log10_prefactor_per_second_at_250_C": 11.9, "notes_on_the_results": {"doubts": ["An approximate top stands in for its transition state, so its rate is rough."]}}, "other_reactions": [{"equation": "Hacac → acac* + H*, by O–H scission, opening one of the face's Si–N bonds", "notes_on_the_results": {"doubts": ["At 250 °C its product mostly falls back."]}}, {"equation": "NH₂* + Hacac → acac* + NH₃ (one of its paths)", "r²SCAN+rVV10": {"reaction_energy_with_the_by_product_in_the_gas_eV": -0.04, "the_same_with_the_product_settled_to_a_lower_form_which_the_rates_do_not_use_eV": -0.2}}]}}, "inhibitor_layers": {"Mo(110)": {"form": "a layer of C₅H₇O₂ from Hacac, held by C–Mo and O–Mo bonds (Hacac → C₅H₇O₂* + ½ H₂)", "height_Å": 4.3, "bonds_to_the_face": {"C–Mo": {"for_each_molecule": 4.0, "mean_Å": 2.37}, "O–Mo": {"for_each_molecule": 4.6, "mean_Å": 2.19}}, "share_of_the_face_hidden_from_above": 0.97, "widest_opening_from_above_Å": 0.9, "widest_opening_with_one_missing_Å": 2.8, "energy_of_adding_the_first_eV": {"r²SCAN+rVV10": -3.29, "rev-vdW-DF2": -3.01, "optB88-vdW": -2.99, "spread": "0.30 eV (9%)"}, "loss_by_H₂": {"equation": "C₅H₇O₂* + H₂ → Hacac + H*", "doubts": ["Some of these results are doubtful; see the notes after them."], "reaction_energy_with_the_by_product_in_the_gas_eV": {"r²SCAN+rVV10": 1.3, "rev-vdW-DF2": 1.06, "optB88-vdW": 1.21, "spread": "0.24 eV (18%)"}, "vibrations": "calculated", "log10_rate_per_molecule_per_second": {"r²SCAN+rVV10": [-5.8, -3.1, -1.9], "rev-vdW-DF2": [-5.5, -3.8, -2.6], "optB88-vdW": [-6.2, -4.4, -3.1], "spread": [0.7, 1.3, 1.2]}, "notes_on_the_results": {"doubts": ["The layer is crowded, in that its weakest molecule gains 2.1 eV less than a lone one in r²SCAN+rVV10. Any one molecule's loss can relieve that, so a fast loss may only thin the layer."]}}}, "Si₃N₄": {"form": "a layer of C₅H₇O₂ from Hacac, held by O–Si bonds, in place of some of the face's NH₂ (Hacac + NH₂* → C₅H₇O₂* + NH₃)", "molecules_in_the_cell": 4, "molecules_per_nm2": 3.4, "height_Å": 4.0, "bonds_to_the_face": {"O–Si": {"for_each_molecule": 1.0, "mean_Å": 1.68}}, "hydrogen_bonds": {"the face's N–H to its O": {"for_each_molecule": 1.0, "mean_Å": 2.02}}, "share_of_the_face_hidden_from_above": 0.93, "widest_opening_from_above_Å": 1.2, "widest_opening_with_one_missing_Å": 3.9, "face's_protons_left_in_the_cell": {"N–H": 7}, "energy_of_adding_the_first_eV": {"r²SCAN+rVV10": -0.43, "rev-vdW-DF2": -0.37, "optB88-vdW": -0.56, "HSE06-D3(BJ)": -0.5, "ωB97M-V": -0.58, "spread": "0.21 eV (49%)"}, "notes_on_the_results": {"doubts": ["By r²SCAN+rVV10 this form wouldn't be taken up in 100 s at 100 Pa and then stay for a second, between 100 and 300 °C, so the layer may not form."]}}}, "precursor_on_a_full_layer": {"Mo(110)": {"cell": "1.54 nm², with 158 atoms in the slab and its layer, 2×2 k-points and a cutoff of 540 eV", "not_searched": ["The clean face's reaction Mo(NtBu)₂(NMe₂)₂ → C₁₂H₂₉MoN₄* + H*, by C–H scission wasn't searched here."], "whole_molecule": {"held_by": "no bond or hydrogen bond, going by distances", "shortest_distances_Å": {"its H to an inhibitor's H": 2.24}, "height_of_its_Mo_above_the_undisturbed_layer's_highest_heavy_atom_Å": 3.9, "bader_charge_of_the_bound_molecule_e": 0.0, "binding_energy_eV": {"r²SCAN+rVV10": -0.79, "rev-vdW-DF2": -0.64, "optB88-vdW": -0.99, "spread": "0.35 eV (44%)"}, "vibrations": "estimated", "desorption": {"log10_rate_constant_per_second": {"r²SCAN+rVV10": [11.7, "at once", "at once"], "rev-vdW-DF2": ["at once", "at once", "at once"], "optB88-vdW": [9.2, 11.3, 12.6]}}}}, "Si₃N₄": "It isn't given here, since this layer isn't shown to stay at any of these temperatures, by any of the methods."}, "precursor_on_a_layer_with_one_molecule_missing": {"Mo(110)": {"cell": "1.54 nm², with 144 atoms in the slab and its layer, 2×2 k-points and a cutoff of 540 eV", "not_searched": ["The clean face's reaction Mo(NtBu)₂(NMe₂)₂ → C₁₂H₂₉MoN₄* + H*, by C–H scission wasn't searched here."], "whole_molecule": {"held_by": "no bond or hydrogen bond, going by distances", "shortest_distances_Å": {"its H to the face's Mo": 2.93}, "height_of_its_Mo_above_the_undisturbed_layer's_highest_heavy_atom_Å": 3.1, "bader_charge_of_the_bound_molecule_e": -0.02, "binding_energy_eV": {"r²SCAN+rVV10": -0.96, "rev-vdW-DF2": -0.78, "optB88-vdW": -1.14, "spread": "0.36 eV (37%)"}, "vibrations": "estimated", "desorption": {"log10_prefactor_per_second_at_250_C": 19.7, "log10_rate_constant_per_second": {"r²SCAN+rVV10": [9.6, 11.5, 12.8], "rev-vdW-DF2": [11.7, "at once", "at once"], "optB88-vdW": [7.5, 9.9, 11.4], "spread": [4.2, null, null]}}}, "fastest_reaction_by_r²SCAN+rVV10_at_250_C": {"equation": "Mo(NtBu)₂(NMe₂)₂ → Mo(NtBu)₂(NMe₂)* + NMe₂*", "doubts": ["Some of these results are doubtful; see the notes after them."], "sort": "scission of its Mo–NMe₂ bond", "lengths_at_its_top_Å": {"Mo–N, parting": 2.74}, "reaction_energy_eV": {"r²SCAN+rVV10": -0.58, "rev-vdW-DF2": -0.22, "optB88-vdW": -0.55, "spread": "0.36 eV (62%)"}, "vibrations": "estimated", "log10_prefactor_per_second_at_250_C": 10.2, "notes_on_the_results": {"doubts": ["Its product has a MoC₁₀H₂₄N₃ with no bond to the face or the layer. Whether that would stay wasn't calculated."]}}}, "Si₃N₄": "It isn't given here, since this layer isn't shown to stay at any of these temperatures, by any of the methods."}, "comparison": {"about": "These are calculated steps on ideal slabs, and no forecast of whether or where a film grows, even where the methods agree. A rule that we built on such steps called 22 of 50 published cases of selective deposition rightly (44%), where always saying “no selectivity” gets 25. What follows comes from the same states as the rates above. The precursor's uptake is how often an empty site gains it for at least a second. Where the bound molecule stays that long, every collision is assumed to count, less any that a calculated saddle before that state turns back. Otherwise it's the collisions times the chance of its likeliest reaction that leaves its central atom there. It has a range where a product can fall back or carry that atom off, or where the whole molecule, if it ignored its neighbours, would fill most sites but leaves within a second, as the further step that uses that state up takes a second or no time. Where r²SCAN+rVV10 has a by-product leave within that second, its calculated exit is the further step, and gives no range. By our own criterion the inhibitor stays where a lone molecule takes the layer's form within 100 s at 100 Pa, and then can't return to the gas within a second. A form that loses an H to a metal, or an acidic one to a bare metallic nitride's N or a metal's adsorbed O (whose hop to the metal is assumed), stays instead unless it's over 0.2 eV uphill in free energy, with that H adsorbed or gone as H₂ at 0.1 Pa, and always where we lack the H's energy. The layer is then taken to be complete, unless heat removes one of its molecules, or takes one over the top of a scission on a metal (other than a β hydrogen's), within a second, which may only thin it, and the precursor then has no rate. Nor has it where a form that wouldn't last crosses such a top, or loses one of two fragments other than H, sooner than it returns to the gas. Otherwise, where no form stays the surface is taken to be clean, though a few molecules may still break there, and where only another form does, whose layer wasn't calculated, the precursor has no rate. A layer is full by our own cut-off on what a further molecule gains, and a missing molecule's site is as it was before the inhibitor came. Further bonds, cross-links and reactions of a molecule's leftover ligands are left out, and only a few sorts of loss were searched. A form that has given off a by-product is assumed not to return, though on a hydroxylated oxide it might, by taking a neighbouring OH's proton.", "the_inhibitor's_fate": {"Mo(110)": {"note": "These leave out its decomposition, which has no calculated rate.", "r²SCAN+rVV10": ["stays unless it decomposes", "stays unless it decomposes", "stays unless it decomposes"], "rev-vdW-DF2": ["stays unless it decomposes", "stays unless it decomposes", "stays unless it decomposes"], "optB88-vdW": ["stays unless it decomposes", "stays unless it decomposes", "stays unless it decomposes"]}, "Si₃N₄": {"r²SCAN+rVV10": ["reacts too slowly to stay", "reacts too slowly to stay", "reacts too slowly to stay"], "rev-vdW-DF2": ["reacts too slowly to stay", "reacts too slowly to stay", "reacts too slowly to stay"], "optB88-vdW": ["reacts too slowly to stay", "reacts too slowly to stay", "reacts too slowly to stay"], "HSE06-D3(BJ)": ["reacts too slowly to stay", "reacts too slowly to stay", "reacts too slowly to stay"], "ωB97M-V": ["reacts too slowly to stay", "reacts too slowly to stay", "reacts too slowly to stay"]}}, "log10_of_the_precursor's_uptake_on_Mo(110)_over_that_on_Si₃N₄": {"without the inhibitor": {"r²SCAN+rVV10": [4.6, 5.5, 6.0], "rev-vdW-DF2": [6.9, 7.3, 7.6], "optB88-vdW": [2.8, 4.0, 4.8], "spread": [4.1, 3.3, 2.8]}}, "at_250_C": {"the inhibitor": "By r²SCAN+rVV10, on Mo(110) the inhibitor stays unless it decomposes, and on Si₃N₄ it reacts too slowly to stay. On Mo(110) the layer's form comes from scission of its O–H bond, but a lone molecule mostly reacts by scission of one of its C–H bonds, from which no way to that form was calculated. On Mo(110) no rate is given for the layer's loss by heat. On Si₃N₄ the inhibitor would react in about 10^4.3 s, so a longer dose or a slightly lower barrier would leave some of it. On Si₃N₄ the inhibitor's own barrier is rough, as its top is no saddle. The film's own surface is like Mo(110), so in this model further doses of the inhibitor would fare on the film as they do there.", "without the inhibitor": "By r²SCAN+rVV10, on Mo(110) the precursor binds by 5.3 eV and stays, and is assumed to be taken up at every collision, which is an upper limit, as any barrier on its way in is left out. On Si₃N₄ the precursor is taken up by reacting (N–H* + Mo(NtBu)₂(NMe₂)₂ → N–Mo(NtBu)₂(NMe₂)* + HNMe₂), at about 10^-1 s⁻¹. Its calculated uptake is at least tenfold faster on Mo(110) by all 3 methods. It's over 1 s⁻¹ on both by optB88-vdW."}}, "run_times": {"about": "Measured hours of all the calculations that this pair draws on, most of which other records share. A card is a GPU.", "programs": ["dft", "dft", "PET-MAD-S 1.6.0", "dft-python", "simple-dftd3 1.7"], "r²SCAN+rVV10": {"core_hours": 2678.58, "card_hours": 0.09}, "rev-vdW-DF2": {"core_hours": 216.84}, "optB88-vdW": {"core_hours": 248.48}, "HSE06-D3(BJ)": {"core_hours": 3.14, "card_hours": 0.17}, "ωB97M-V": {"core_hours": 2.97, "card_hours": 0.45}, "searches, and other runs": {"core_hours": 743.29, "card_hours": 0.3}}}